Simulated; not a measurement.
{"formula": "TmAcW2N6", "space_group": "C2/c", "property": "band gap's change with temperature", "method": {"name": "the non-adiabatic theory of Allen, Heine and Cardona, with r²SCAN's electrons and harmonic phonons from displaced atoms in a supercell", "program": "VASP 6.6.1, with our DFT code for the Born charges, the electronic permittivity and the expansion's effect on the gap; UPET 0.3.1 for the learned potentials; phonopy 4.13.0 to test the phonons; and our own scripts for the force constants, the longest polar waves, Fröhlich's estimate and the expansion", "known_error": "In our tests on tetrahedral group IV, III–V and II–VI semiconductors, 12 slopes near 300 K were typically 12% off measurement, mostly too gentle, and 15 zero-point shifts 40% off (most against the values in Miglio et al., arXiv:2011.12765), mostly too large in size, but other crystals may err far more: in LiH the method missed nearly all of the gap's measured fall from 0 to 300 K."}, "notes": ["Each shift, and each change of the cell, is from the static crystal, whose atoms are at rest. A band edge's shift is positive upward in energy. The edges' wave vectors are the ground state's, and a real or warm crystal may order its valleys otherwise. Excitons, spin–orbit coupling and the phonons' anharmonicity are left out.", "The thermal expansion is by the quasi-harmonic approximation to first order, in the learned potential PET-OMat, on a structure that the potential relaxed and DFT didn't. Its strains are put on the cell that is given, and DFT gives their effect on the gap.", "Such potentials' expansions are typically 10 to 20% off measurement, and sometimes far more, and they often err on which axis expands more.", "Of the learned potentials that we use for expansion, no other suits all its elements, to check it by.", "The phonons were calculated in one supercell, of 80 atoms and with one wave vector for its electrons, and interpolated to a mesh of 10×10×12, with a correction for longer polar waves.", "A broadening of the levels by 20 meV leaves the polar phonons' part of the slope unsure by about 20%, and usually too steep.", "r²SCAN puts the empty f bands of Ac too low, so its conduction edge may have more f character than the real one, and shift differently.", "With W and Ac, spin–orbit coupling can change an edge and its shift.", "Those runs hold the 4f electrons of Tm in the core.", "Fröhlich's binding, αħω, is what the field of the polar phonons alone would give a carrier at its band edge, and is only for comparison. Its mass is the square of the mean of √m over directions and over the edge's bands, a polar phonon's energy from the edge.", "A band edge's k is in the reciprocal vectors of the cell that is given.", "The remaining notes are on the crystal's structure and ground state.", "Tm is calculated as trivalent, with its 4f electrons held in the core, so their moment and levels are left out. Its PAW file is pslibrary's, regenerated with an added f projector that was set by agreement with VASP.", "Tm's empty 4f level may really lie below the conduction band, and narrow the gap.", "The gap in r²SCAN is usually too narrow, unless a real 4f level lies inside it.", "The ground state's values with spin–orbit coupling are our DFT code's without it, plus the changes that VASP finds in r²SCAN, since our DFT code can't add it with our PAW files that hold 4f electrons in the core."], "caution": "Some of these results are doubtful; see the notes after them.", "values": {"slope_at_300_K_meV_per_K": null, "zero_point_shift_meV": null, "shift_at_300_K_meV": null, "change_from_0_to_300_K_meV": null, "band_gap_at_300_K_in_r²SCAN_eV": null, "by_vibrations_at_a_fixed_lattice": {"slope_at_300_K_meV_per_K": -0.49, "zero_point_shift_meV": -290, "shift_at_300_K_meV": -383}, "valence_edge_at_a_fixed_lattice": {"at": "Γ", "slope_at_300_K_meV_per_K": 0.18, "zero_point_shift_meV": 108, "shift_at_300_K_meV": 142}, "conduction_edge_at_a_fixed_lattice": {"at": "a point near k = (0.15, 0, −0.38)", "slope_at_300_K_meV_per_K": -0.31, "zero_point_shift_meV": -182, "shift_at_300_K_meV": -241}, "frohlich_coupling": {"hole": 1.7, "electron": 2.0}, "frohlich_binding_meV": {"hole": 91, "electron": 107}, "frohlich_mass_m_e": {"hole": 1.1, "electron": 1.6}, "mean_electronic_permittivity": 6.4, "mean_static_permittivity": 15.8, "mean_polar_phonon_meV": 54, "mean_phonon_meV": 47, "rms_displacement_along_one_axis_pm": {"N": {"0 K": 5.6, "300 K": 8.3}, "Tm": {"0 K": 3.0, "300 K": 6.8}, "W": {"0 K": 2.7, "300 K": 5.9}, "Ac": {"0 K": 3.0, "300 K": 7.6}}}, "structure": {"cell": {"a": 10.689, "b": 9.951, "c": 6.102, "beta": 106.55}, "sites": [["Tm", "4e", 0, 0.0866, 0.25], ["Ac", "4e", 0, 0.6903, 0.25], ["W", "8f", 0.2135, 0.4088, 0.2801], ["N", "8f", 0.107, 0.0965, 0.6345], ["N", "8f", 0.1424, 0.2484, 0.1853], ["N", "8f", 0.1467, 0.4818, 0.5163]], "relaxed_in": "r²SCAN", "starting_structure": "a calculated one from the Alexandria database"}, "ground_state": {"method": "r²SCAN", "program": "our DFT code", "energy_above_hull_meV_per_atom": 0, "band_gap_eV": 2.59, "band_gap_with_spin_orbit_eV": 2.55, "magnetic_order_without_4f_moments": "none"}, "notes_on_the_results": {"notes": ["Relaxed again for the vibrations, in the same cell, the atoms move by up to 0.01 Å.", "The expansion changes the volume by +0.47% at 0 K and +0.81% at 300 K, by which temperature it has changed a by +0.02%, b by +0.51% and c by +0.20%.", "That would move the gap by +3 meV at 0 K and +4 meV at 300 K, with a slope of +0.005 meV/K.", "With that expansion the gap's shifts at 0 and 300 K would be −287 and −379 meV, with a slope of −0.485 meV/K. Those totals are too unsure to be among the values, and the shifts at a fixed lattice aren't those of a real crystal.", "Halving that mesh moves the shifts at 0 and 300 K by 9 and 2 meV, and the slope by 0.03 meV/K.", "The conduction edge's shift was taken 0.09 Å⁻¹ from it, at the nearest point that the sums' meshes hold, which makes it less sure.", "In VASP's runs for the vibrations, the gap between the wave vectors of the ground state's edges is 2.55 eV before any shift."]}, "run_times": {"this_property": ["Our DFT code, r²SCAN single point (20 atoms, 48 k-points): 24 s on 4 vCPUs (Intel Xeon).", "Our DFT code, r²SCAN single point, 4 runs (20 atoms, 120 k-points): 10 to 18 s each on 16 vCPUs, summing to 54 s.", "Our DFT code, r²SCAN DFPT permittivity and Born charges with their ground state (20 atoms, 48 k-points, 192-point k-mesh for the field's response in a reduced basis): 5.2 min on 16 vCPUs (Intel Xeon).", "The learned potential PET-OMat, relaxation, and quasi-harmonic phonons in supercells (20-atom unit cell): 85 s on 16 vCPUs (Intel Xeon).", "Our DFT code, r²SCAN single point with band energies, 7 runs (20 atoms, 36 k-points): from 12 s to 22 s (both of those: bands at 51 k-points) on 16 vCPUs (Intel Xeon), summing to 1.7 min.", "Our DFT code, r²SCAN single point with band energies (20 atoms, 36 k-points, bands at 1 k-point): 28 s on 4 vCPUs (Intel Xeon)."]}}